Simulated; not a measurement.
{"formula": "TaIr3", "space_group": "Pm-3m", "property": "surface energy and work function", "of": {"face": "(1 1 0)", "termination": "half a plane of Ir, with TaIr at 1.38 Å beneath it as cut"}, "method": {"name": "r²SCAN on a slab", "program": "dft", "known_error": "In our r²SCAN tests, work functions were 0.2 eV too low on average and up to 0.7 (37 faces of 16 crystals), and five elements' mean surface energies within 21% of measurement; compounds' are untested."}, "notes": ["The surface stress is rough: in our test on one face of a metal, it went from 0.8 to 1.9 N/m with the mesh and the thickness.", "The cut leaves half of one plane on each side, and a face that ends in a whole plane can have very different values.", "The cut breaks 27.9 Ir–Ir (2.76 Å) and 27.9 Ta–Ir (2.76 Å) bonds per nm², for the two new faces together.", "The slab is bare and stoichiometric. A learned potential (PET-OMat) chose its cut and starting positions, from which r²SCAN relaxed it. A reconstruction may have been missed, and no other thickness was tried.", "The values leave out spin–orbit coupling."], "structure": {"cell": {"a": 3.898}, "sites": [["Ta", "1a", 0, 0, 0], ["Ir", "3c", 0, 0.5, 0.5]], "relaxed_in": "r²SCAN", "starting_structure": "a measured one from the Crystallography Open Database", "slab": {"atoms": 48, "thickness_A": 16.5, "surface_cell": {"a": 5.51, "b": 7.8, "gamma": 90.0}}}, "values": {"surface_energy_J_per_m2": 3.43, "work_function_eV": 4.43, "tensile_surface_stress_averaged_over_directions_N_per_m": 1.7, "outer_atoms_move_out_from_slab_middle_A": {"Ir": -0.17}}, "ground_state": {"method": "r²SCAN", "program": "dft", "energy_above_hull_meV_per_atom": 0, "magnetic_order": "none"}, "notes_on_the_results": {"notes": ["Another cut of this face gives 3.41 J/m², as the mean of its two sides."]}, "run_times": {"this_property": ["The learned potential PET-OMat, first guess at the structure, which DFT may not use (4 atoms): 6 s on 4 vCPUs (AMD EPYC).", "The learned potential PET-OMat, screening and relaxations of candidate slabs, 3 runs (at most 112 atoms): from 17 s (1 face) to 72 s (8 faces) on 16 vCPUs (AMD EPYC), summing to 1.9 min.", "r²SCAN relaxation in a fixed cell, 5 runs (cell with vacuum): from 44 s (16 atoms, 100 k-points, 3 steps) to 6.0 min (48 atoms, 35 k-points, 3 steps) on 16 vCPUs (AMD EPYC), summing to 11 min.", "r²SCAN single point, 4 runs (cell with vacuum): from 23 s (28 atoms, 100 k-points) to 2.1 min (48 atoms, 70 k-points) on 16 vCPUs (AMD EPYC), summing to 4.7 min.", "r²SCAN single point, 6 runs: from 8 s (4 atoms, 3,332 k-points) to 1.8 min (8 atoms, 1,680 k-points) on 4 vCPUs (AMD EPYC), summing to 4.2 min.", "Together these used 5.1 vCPU-hours.", "These runs were for 5 cuts of its faces together."]}}